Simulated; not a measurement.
{"formula": "CaYV2O6", "space_group": "P2_1", "property": "Bader charges", "method": {"name": "r²SCAN+U (U = 1 eV on V), with Bader's analysis of the density", "program": "our DFT code", "known_error": "In our tests on over 100 crystals, our DFT code's and VASP's mean charges of an element differed by 0.01 e in the median, and by about 0.3 e at most, in perchlorates, where our DFT code's match a calculation with all the electrons."}, "notes": ["Sites are numbered by element in the order of the structure's list, and are given only where an element's atoms differ by 0.05 e or more.", "A Bader charge is not an oxidation state: in a salt it's usually smaller, and in an alloy it also counts how the atoms share the space.", "Our own script averages the atoms' charges, and gives any maximum of the density on a bond between two like atoms of a non-metal or metalloid to those atoms.", "The remaining notes are on the crystal's structure and ground state.", "The crystal's relaxation began in space group Pmc2_1 with 20 atoms in the primitive cell, and didn't keep that symmetry.", "In our tests on oxides, the gap in r²SCAN with a U missed measured ones by 0.5 eV on average, and was about as often too wide as too narrow.", "r²SCAN+U can choose the wrong magnetic order, or give one to a crystal that really has none.", "With a U, an order of the d orbitals can distort a crystal far more than it really does."], "values": {"mean_charges_e": {"Ca": 1.6, "Y": 2.24, "V": 2.07, "O": -1.33}, "charges_of_unlike_sites_e": {"V1": 2.17, "V2": 1.97, "O1": -1.27, "O2": -1.32, "O3": -1.36, "O4": -1.32, "O5": -1.36, "O6": -1.35}, "mean_basin_volumes_Å3": {"Ca": 11.2, "Y": 11.9, "V": 7.2, "O": 12.1}}, "structure": {"cell": {"a": 5.268, "b": 5.499, "c": 7.62, "beta": 90.3}, "sites": [["Ca", "2a", 0.2421, 0, 0.4988], ["Y", "2a", 0.2657, 0.1173, 0.9973], ["V", "2a", 0.2419, 0.5545, 0.7457], ["V", "2a", 0.2454, 0.5544, 0.2541], ["O", "2a", 0.0364, 0.2457, 0.2868], ["O", "2a", 0.0574, 0.2521, 0.7099], ["O", "2a", 0.1492, 0.5213, 0.0006], ["O", "2a", 0.3328, 0.5779, 0.5007], ["O", "2a", 0.4565, 0.8503, 0.8066], ["O", "2a", 0.461, 0.862, 0.1959]], "relaxed_in": "r²SCAN+U (U = 1 eV on V)", "starting_structure": "a guess, made by putting other elements into another crystal's structure, and relaxing or resizing it with learned potentials"}, "ground_state": {"method": "r²SCAN+U", "program": "our DFT code", "energy_above_hull_meV_per_atom": 0, "magnetic_order": "antiferromagnetic"}, "run_times": {"this_property": ["Our DFT code, r²SCAN+U single point with Bader charges (20 atoms, 200 k-points, spin-polarised): 2.3 min on 16 vCPUs (AMD EPYC)."]}}